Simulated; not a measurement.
{"formula": "HfF4", "space_group": "P4_2/m", "property": "orbital make-up of the electronic states", "method": {"name": "r²SCAN, with Löwdin's projections of the states", "program": "our DFT code", "known_error": "In our tests on 61 crystals, our DFT code and VASP agreed within 0.05 eV on a centre and 1 point on a share nine times in ten, but another choice of orbitals often changes a share by 10 to 60% of itself, and typically moves a centre by 0.1 eV, or by 0.3 for an early metal's d and 0.7 for a metal's p."}, "notes": ["Our DFT code projects the states on free atoms' orbitals, made orthogonal by Löwdin's method, and our own script averages over energy, so counts and shares are approximate.", "A shell's centre is the mean energy of the middle 80% of its filled states, over all its element's atoms, and its marks are the means around their 10% and 90% points. Its count includes its share of the bonds, so a formally empty shell has one too.", "What a shell has below the lowest energy that is counted, as in the 2s bands of N, O and F, is left out, so its count can be short.", "Energies are from the valence-band top, and states are counted down to −12 eV. A shell may have gaps between its marks, so its centre is a mean and needn't be a level. Weight in a distant band can pull a mark far out, and the centre too.", "The shares of the highest filled and the lowest empty state are means over any states that are degenerate with them. Those within 0.3 eV can differ, since a flatter band nearby can outweigh that state.", "The rest of the states lies in shells that aren't named, such as most elements' outer s, or in no orbital, as between the atoms. Most metals' empty p shells aren't projected on, so their neighbours' counts and shares take in part of that weight.", "These states are calculated without spin–orbit coupling, which would split Hf 5d.", "The remaining notes are on the crystal's structure and ground state.", "The gap of a halide in r²SCAN is typically 25 to 35% too narrow, by our tests."], "values": {"filled_shells": {"Hf 5d": {"electrons_per_atom": 1.4, "centre_eV": -3.6, "lower_mark_eV": -4.5, "upper_mark_eV": -2.0}, "F 2p": {"electrons_per_atom": 5.5, "centre_eV": -2.22, "lower_mark_eV": -4.2, "upper_mark_eV": -0.7}}, "shares_within_0.3_eV_of_the_valence_band_top_percent": {"F 2p": 99, "Hf 5d": 1, "the rest": 1}, "shares_within_0.3_eV_of_the_conduction_band_bottom_percent": {"Hf 5d": 91, "F 2p": 7, "the rest": 2}, "shares_of_the_highest_filled_state_percent": {"F 2p": 99, "Hf 5d": 1}, "shares_of_the_lowest_empty_state_percent": {"Hf 5d": 95, "F 2p": 4, "the rest": 1}}, "structure": {"cell": {"a": 7.867, "c": 7.681}, "sites": [["Hf", "8k", 0.1805, 0.3174, 0.2302], ["F", "4i", 0, 0.5, 0.2986], ["F", "4j", 0.1645, 0.4615, 0], ["F", "4j", 0.2084, 0.1717, 0], ["F", "4j", 0.3182, 0.8049, 0], ["F", "8k", 0.0597, 0.7885, 0.193], ["F", "8k", 0.2967, 0.5629, 0.2873]], "relaxed_in": "r²SCAN", "starting_structure": "a calculated one from the Materials Cloud three-dimensional crystals database, as copied in the data set Massive Atomic Diversity"}, "ground_state": {"method": "r²SCAN", "program": "our DFT code", "energy_above_hull_meV_per_atom": 0, "magnetic_order": "none"}, "run_times": {"this_property": ["Our DFT code, r²SCAN single point with density of states (40 atoms, 4×4×4 k-mesh, 392-point k-mesh for the density of states): 69 s on 16 vCPUs (AMD EPYC)."]}}